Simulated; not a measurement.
{"material": "amorphous Si₈₅Sr₁₅ oxide", "nominal_atomic_percent": {"O": 64.91, "Si": 29.82, "Sr": 5.26}, "how_its_cells_were_made": "The learned potential PET-MAD-S 1.6 cooled 6 melts of about 101 atoms (starting temperature 4200 to 4400 K) at 91 to 96 K/ps, with its pressure corrected to DFT's, to 45% of their starting temperature, and then to 300 K in a few ps. VASP, in r²SCAN+rVV10 without spin, then relaxed each glass's atoms and volume at 0 K. Springs kept the hot anions from pairing. So fast a quench leaves more disorder than a real glass has, and the composition may really crystallise or unmix.", "cell": "Number 4 of 6. One cell's values scatter about the glass's.", "atoms_in_the_cell": {"O": 65, "Si": 30, "Sr": 5}, "structure": {"method": "A learned potential's quench, last relaxed in r²SCAN+rVV10 by our DFT code.", "cubic_cell_side_angstrom": 11.283, "positions_angstrom": {"O": [[4.05, 1.48, 4.41], [0.1, 8.72, 2.43], [6.83, 7.55, 8.49], [7.72, 9.65, 3.89], [5.96, 10.03, 1.88], [3.01, 5.55, 8.01], [7.78, 2.94, 7.44], [9.6, 6.78, 3.09], [2.63, 6.51, 5.73], [0.54, 6.23, 8.6], [6.59, 1.41, 3.56], [10.5, 4.34, 2.71], [11.04, 6.29, 1.02], [11.02, 1.76, 6.56], [8.58, 2.33, 10.41], [1.71, 4.18, 9.88], [2.49, 8.15, 7.92], [1.38, 4.18, 1.25], [6.78, 0.7, 8.6], [4.77, 5.76, 3.57], [5.54, 8.14, 3.62], [0.76, 3.95, 7.55], [2.92, 5.88, 0.08], [2.63, 2.84, 6.05], [11.25, 10.56, 6.27], [5.13, 6.46, 10.23], [3.51, 3.2, 0.14], [6.01, 1.36, 6.13], [7.02, 8.51, 6.09], [6.48, 5.2, 6.55], [7.79, 2.87, 1.7], [8.53, 9.62, 10.04], [9.35, 8.38, 0.94], [5.2, 3.16, 2.15], [10.16, 0.76, 4.23], [4.49, 7.44, 1.39], [3.35, 8.36, 10.45], [9.75, 7.28, 9.79], [2.83, 7.64, 3.43], [0.78, 8.52, 9.88], [9.55, 8.71, 5.37], [10.42, 3.87, 0.02], [7.51, 7.15, 10.93], [6.99, 3.9, 4.06], [0.7, 6.04, 4.03], [1.46, 0.83, 4.68], [7.32, 0.57, 0.64], [4.31, 0.69, 8.84], [5.65, 10.39, 10.52], [7.11, 5.05, 9.19], [4.67, 0.87, 0.93], [3.08, 0.23, 6.6], [8.29, 10.87, 6.38], [4.75, 7.4, 6.91], [10.77, 8.43, 7.62], [9.58, 5.09, 5.08], [6.06, 2.69, 11.01], [1.76, 1.57, 8.42], [0.92, 8.35, 5.28], [10.68, 2.26, 9.07], [5.5, 3.18, 8.0], [5.4, 10.56, 4.5], [5.48, 9.73, 7.95], [2.32, 10.42, 9.03], [10.64, 1.13, 0.23]], "Si": [[6.75, 4.29, 7.8], [11.28, 0.62, 5.34], [10.44, 7.58, 1.88], [5.88, 11.08, 0.68], [3.99, 7.06, 11.2], [5.52, 0.87, 4.66], [4.79, 2.49, 0.73], [11.08, 7.6, 8.97], [10.97, 8.97, 6.1], [7.5, 2.15, 0.27], [11.12, 4.68, 1.24], [2.85, 0.41, 8.19], [6.02, 8.32, 7.36], [6.15, 9.61, 3.43], [1.73, 7.18, 4.52], [4.35, 7.16, 3.0], [2.27, 8.86, 9.36], [0.49, 2.41, 7.87], [6.64, 2.93, 2.88], [8.75, 8.21, 10.71], [5.56, 10.95, 9.01], [2.77, 1.4, 5.45], [6.66, 6.52, 9.73], [8.16, 9.58, 5.5], [10.22, 2.38, 10.67], [1.54, 4.99, 8.5], [2.41, 4.37, 0.04], [6.45, 1.92, 7.56], [3.22, 6.94, 7.16], [10.42, 5.55, 3.84]], "Sr": [[4.37, 4.29, 5.39], [8.96, 2.77, 5.14], [9.3, 11.22, 8.57], [10.2, 10.81, 1.99], [7.33, 6.27, 4.53]]}}, "density": {"method": "The volume that VASP's r²SCAN+rVV10 gave after the learned potential's quench.", "known_error": "It was 4% from the measured density (root mean square) in 45 oxide glasses and dense films.", "g_per_cm3": 2.68}, "thermal_conductivity": {"method": "Calculated by the harmonic theory of Allen and Feldman, in r²SCAN+rVV10 without spin, by our plane-wave PAW DFT code. That relaxed the cell's atoms again at its volume, to 0.003 eV/Å, and found its force constants by perturbation theory, at 500 eV and Γ. They were interpolated to 4×4×4 wavevectors, with the long-ranged forces of the Born charges. A mode's diffusivity sums its couplings to the others by the heat flux, and we gave that sum's delta function a Gaussian's standard deviation of 1.4 meV, which is four spacings of the lower half of the modes. The modes have Bose–Einstein statistics, and the structure is frozen at every temperature. Anharmonicity, the long free paths of sound waves, any electrons' heat and a film's interfaces are left out.", "known_error": "It usually reads low, and it failed its check on films. For about 55 bulk oxide glasses at room temperature, it gave a median 0.8 of the measured value, and 0.65 to 1.1 for eight in ten. About a quarter of those were measured as diffusivities, which we multiplied by our own heat capacities. For 19 oxide and nitride films the median was 0.8 too, but that range was 0.5 to 1.6, and it predicted the changes between one laboratory's films no better than assuming none. In–Zn and In–Ga–Zn oxides read 0.45 to 0.75, and no oxide of Hf or Zr could be checked. Other temperatures are nearly unchecked, and the cold values can be much lower still, as Si₃N₄'s was at 100 K.", "at_300_k_w_per_m_k": 0.845, "along_x_y_and_z_at_300_k_w_per_m_k": [0.823, 0.843, 0.87], "by_temperature_w_per_m_k": {"100 K": 0.442, "150 K": 0.597, "200 K": 0.706, "250 K": 0.785, "300 K": 0.845, "400 K": 0.929, "500 K": 0.983, "600 K": 1.02}}, "dielectric_response": {"method": "Perturbation theory in r²SCAN+rVV10 by our DFT code, on a shifted 2×2×2 mesh, with the ions' part from the harmonic modes at Γ. One soft mode can dominate that part in a cell.", "known_error": "These weren't themselves checked against measurements. In 356 oxide cells both constants were a median 2% above those of a method in VASP, whose static constant erred by about 25% against measured oxides. That one was 1.6 to 1.8 times too high for five of nine films with much La or Zr, and only 0.4 to 0.6 of the four highest measured constants, those of Nb₂O₅, SrTa₂O₆, LaLuO₃ and a bismuth borate.", "electronic_dielectric_constant": 2.34, "static_dielectric_constant": 5.57, "mean_born_charges_e": {"O": -1.65, "Si": 3.17, "Sr": 2.42}}, "run_times": ["r²SCAN+rVV10 relaxation, perturbation theory with a field and Allen–Feldman sums in our DFT code (100 atoms): 423 s on 16 vCPUs (AMD EPYC)."]}